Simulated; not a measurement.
{"formula": "LuIr3B2", "space_group": "P6/mmm", "property": "surface energy and work function", "of": {"face": "(1 1 -2 1)", "termination": "half a plane of Ir, with LuIr2B2 at 1.02 Å beneath it as cut"}, "method": {"name": "r²SCAN on a slab", "program": "dft", "known_error": "In our r²SCAN tests, work functions were 0.2 eV too low on average and up to 0.7 (37 faces of 16 crystals), and five elements' mean surface energies within 21% of measurement; compounds' are untested."}, "notes": ["The surface stress is rough: in our test on one face of a metal, it went from 0.8 to 1.9 N/m with the mesh and the thickness.", "The cut leaves half of one plane on each side, and a face that ends in a whole plane can have very different values.", "The slab is bare and stoichiometric. A learned potential (PET-OMat) chose its cut and starting positions, from which r²SCAN relaxed it. A reconstruction may have been missed, and no other thickness was tried.", "The values leave out spin–orbit coupling."], "structure": {"cell": {"a": 5.418, "c": 3.107}, "sites": [["Lu", "1a", 0, 0, 0], ["Ir", "3g", 0.5, 0, 0.5], ["B", "2c", "1/3", "2/3", 0]], "relaxed_in": "r²SCAN", "starting_structure": "a calculated one from the Materials Project", "slab": {"atoms": 72, "thickness_A": 12.3, "surface_cell": {"a": 8.24, "b": 9.38, "gamma": 90.0}}}, "values": {"surface_energy_J_per_m2": 1.97, "work_function_eV": 4.8, "tensile_surface_stress_averaged_over_directions_N_per_m": 4.7, "outer_atoms_move_out_from_slab_middle_A": {"Ir": -0.56}}, "ground_state": {"method": "r²SCAN", "program": "dft", "energy_above_hull_meV_per_atom": 14, "magnetic_order": "none"}, "notes_on_the_results": {"notes": ["Relaxing forms new B–B bonds of 2.10 Å.", "The cut breaks 20.7 Lu–Ir (3.12 Å), 18.1 Ir–Ir (2.71 to 3.11 Å), 15.5 Ir–B (2.20 Å), 10.3 Lu–B (3.13 Å) and 2.6 Lu–Lu (3.11 Å) bonds per nm², for the two new faces together.", "Another cut of this face gives 2.03 J/m², as the mean of its two sides."]}, "run_times": {"this_property": ["The learned potential PET-OMat, first guess at the structure, which DFT may not use (6 atoms): 12 s on 4 vCPUs (AMD EPYC).", "The learned potential PET-OMat, screening and relaxations of candidate slabs, 3 runs (at most 112 atoms): from 38 s (1 face) to 4.6 min (11 faces) on 16 vCPUs, summing to 6.3 min.", "r²SCAN relaxation in a fixed cell, 6 runs (cell with vacuum): from 25 s (18 atoms, 84 k-points, 5 steps) to 2.6 min (72 atoms, 20 k-points, 7 steps) on 16 vCPUs (AMD EPYC), summing to 8.8 min.", "r²SCAN single point, 8 runs: from 20 s (12 atoms, 1,260 k-points) to 1.9 min (60 atoms, 60 k-points, cell with vacuum) on 16 vCPUs (AMD EPYC), summing to 8.2 min.", "r²SCAN single point, 3 runs (6 atoms): from 11 s (2,100 k-points) to 47 s (2,520 k-points) on 4 vCPUs (AMD EPYC), summing to 1.8 min.", "Together these used 6.3 vCPU-hours.", "These runs were for 6 cuts of its faces together."]}}